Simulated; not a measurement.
{"film": "Ni2Al3", "face": "Ni₂Al₃(10-11)", "precursor": "Ni(iPr-amd)2", "co_reactants": ["Al(CH3)2Cl", "H2"], "abbreviations": {"HiPr-amd": "N,N'-diisopropylacetamidine, C8H18N2", "iPr-amd": "N,N'-diisopropylacetamidinate, C8H17N2"}, "about": "A calculated cycle of thermal atomic layer deposition (ALD), in growth on one face of the film itself, so it says nothing of nucleation on another material. Its values are calculated, and use a measurement only where they say so. The precursor and the process may never have been tried, and volatility wasn't calculated. * marks an adsorbed species, (g) a gas and (s) a solid. Formulas show which atoms are joined, and no multiple bonds.", "caveat": "In rev-vdW-DF2's tests of this slab with Cl, CO and an adatom, a finer k-mesh than the energies' moved an energy of adsorption by up to 0.01 eV (0.9%), a wider cell (where the site was the same) by 0.01 eV (0.9%), and more held layers by 0.04 eV (2.9%), where the percentages are of those energies' mean size.", "series": ["Thermal ALD on Ni₂Al₃(10-11) with Al(CH3)2Cl and then H2, in which the metal's precursor changes", "Thermal ALD on Ni₂Al₃(10-11) from Ni(iPr-amd)2, in which the co-reactant changes", "Thermal ALD from Ni(iPr-amd)2 and Al(CH3)2Cl and then H2, in which the film or its face changes"], "conditions": "Ni(iPr-amd)2 at 10 Pa for 2 s, then Al(CH3)2Cl at 100 Pa for 10 s, then H2 at 100 Pa for 10 s, each followed by 5 s in vacuum. Single Al(CH3)2Cl units are in equilibrium with larger molecules, which are taken to land as such units with no barrier.", "method": {"slab": "The slab was cut from the crystal at rev-vdW-DF2's lattice (a = 4.023, c = 4.895 Å), and is 8.5 Å thick, with its lowest 56% of atoms held and Al outermost. In rev-vdW-DF2 it had the lowest surface energy of 27 endings of 9 low-index faces that aren't polar, each in its smallest cell, at chemical potentials midway between those of the film's equilibria with its two neighbouring solids.", "dft": "Plane-wave PAW DFT in our DFT code. Each adsorbed fragment and each step was calculated alone on a slab about 11 to 14 Å wide. Learned potentials proposed poses and paths, and rev-vdW-DF2 gave the structures and the adsorbates' harmonic vibrations. r²SCAN+rVV10, optB88-vdW and RPBE are single points on those. optB88-vdW is close kin to rev-vdW-DF2, so their agreement shows little. RPBE has no dispersion, and can leave a molecule unbound on those structures, which acts as a false barrier to its landing, so its kinetics means little for bulky precursors.", "network": "The steps were listed by rule: the loss of each ligand, the scissions of small fragments, chosen transfers of H and of ligands, and the ways to volatile products. A step outside that list may be faster. A metal complex or silane that any of our cycles doses is taken only in the pose in which it lands, even where a step makes it on the face. Some have a form that is lower by 0.2 to about 2 eV, so such a step can be far too slow. A larger ligand breaks down only by the one or two routes that a rough search with the learned potential PET-MAD found easiest, and takes H in one order. That choice matters: for one Ru precursor, adding other cycles' carbon fragments cut the growth 7 to 600 times, and the precursor's own deposition thousands of times. The co-reactant by itself runs on all this cycle's steps, which depend on the precursor's ligands, so its own deposit, and whether growth counts as self-limited, can differ greatly between cycles on one face.", "rates": "Harmonic transition-state theory, on the adsorbates' own modes less a saddle's lowest, with those under 50 cm⁻¹ raised to that, and ideal gases with their full entropy. There's no tunnelling, and equivalent paths count once. Diffusion and a molecule's landing in its adsorbed state are assumed to have no barrier. An atom joins or leaves a solid, with no barrier, as a bare adatom. On a flat face a lone one usually lies well above the solid, so the last ligand may leave more easily at a real step or island. A metal atom can also do so with one of the face's O, as at a kink, and in a further run with one halogen. Either can give etching, which may or may not be real. Where DFT's layers of a compound film's own elements, or of Al or Zn, gather into islands, atoms also pass straight between those and the solids, which can speed etching as well as growth, though a step's values are a lone adatom's. Other atoms first have to leave theirs.", "simulation": "Our own mean-field rate equations, with 15 sites a nm² and nothing fitted to measurements, ran from the clean face for up to 100 cycles. Residues can go on building up for thousands, so even a growth that isn't marked as still changing may later fall, or stop. By-products never return, one with a metal, Si or B but no C or H leaves no faster than its vapour pressure in that functional allows (where it isn't also a reactant, and the calculated solids and 100 Pa of O2 can make it up; RPBE's is often many powers of ten above the others', and can give false etching), and the face keeps its structure. In a cycle, residues stay on top and block the face, and a solid that their chemical potentials favour is only noted. The precursor was also run by itself, on the steps that all its cycles on this face share, and once more with its metal's carbides, nitrides, oxides and phosphides free to grow and one atomic layer of the film within reach. Any carbon of its own can also become graphite, with no barrier, in a third such run, and in no other. In those three its own O, and its N except on a nitride, are crowded as its other fragments are. No other solid has a surface of its own, so the model can miss the growth of an oxide that ends a real window. The cycles ended sooner only where they repeated exactly, or were very slow to integrate. Any others are marked as still changing if their deposit varied by over 5% plus 0.005 atoms a nm² in the last 30, unless they swing. A swing's mean can depend on the time steps. The metal and each calculated compound of the film's two elements can grow, with no barrier to nucleation or to mixing, though a bare metal atom reaches a compound only through its pure solid, and one atomic layer of the earlier film can react in each cycle, or in the whole of a reactant's run by itself. Many windows rest on that depth. Bare foreign adatoms that are under 1e-20 a site name no solid, unless the face also holds islands of them, or bare carbon chains.", "crowding": "A fragment's binding weakens as in DFT's layers of it, or of one with the same two or more atoms other than H, and steeply beyond the densest, which a small cell can make too sharp for a large ligand. Any other, and NH3, is raised by the layer's spreading pressure times its van der Waals footprint, and if it's volatile by at most its binding. Any attraction in DFT's layers is left out, unless single atoms gather into islands. A gas with a calculated vapour pressure counts as volatile above 1e-4 Pa, a sharp switch that can itself start or stop the growth. Only this cycle's own layers lend their curves, so another cycle on this face may crowd the same fragment differently. A molecule that may lie on top of the layer takes almost no room, so one that evaporates slowly can pile up past a layer. A metal complex's saddle is raised as its reactants are, and any other by the mean of its two sides. There are no hydrogen bonds between unlike species, so NH3 and H2O are hindered too much. In 5678 of our rev-vdW-DF2 calculations of a fragment or a saddle in a layer of another, made after this rule was chosen, the mean rise was 0.52 eV, and 0.80 eV by this rule, whose mean error was 0.50 eV (77% of the rises' mean size). 40% of those layers were of O, CO, Cl or F, and 75% on pure metals. A full layer can jam, since a step's products need their whole size in it, which can give a false lack of growth. Growth can be very sensitive to those sizes: making one residue 7% smaller cut one cycle's a hundredfold, and giving fragments that differ only in H their own sizes, in place of one, moved some onsets by over 200 K, in several functionals alike. The model also assumes that H crowds only H, that bare metal atoms crowd only each other, that a co-reactant's own O, N, halogen, Si, B, Al or Zn species crowd only each other (but for O beside a halide or oxide precursor), and that all the rest crowd each other. In DFT's layers those groups do crowd each other. The assumption stands in for a real layer's defects and for reactions on top of it, so the groups' amounts can add up to more than a real face holds. One further run has a single group. Where a layer was calculated in two cells, and its lone fragment binds more strongly in the wider one than in the narrower, that gain is left out, as is any smaller repulsion."}, "checks_against_measurements": ["This model missed our pass mark against published processes (70% of each outcome right, and temperatures within 50 K, better than guessing their median and 75% in order). So did an earlier version, whose cases guided its changes. It ran at its own doses, on flat faces, and is fitted to no case, but wasn't built blind to any. Growth counted, self-limited or not, at any temperature that the paper tried, unless one foreign solid stayed favoured. The figures are rev-vdW-DF2's. Its new cases are too few for a pass. Of 6 processes that grew the metal, it grew it in 3, but all of those are just old cases with one more dose. In 6 that grew an oxide or a nitride, it grew no metal, but nothing else either. For 7 precursors, its temperatures of decomposition were a mean 219 K from the published ones (42% of the absolute temperature; +162 K with its sign), or 120 K (23%; +40 K) if their carbon can become graphite, against 85 K for guessing their median. Many of the published ones are only upper bounds, and one is disputed. On the old cases, which are no test of the changes, it grew the metal in 19 of the 24 that did (RPBE in 4, and rev-vdW-DF2 in 2 if every adsorbate crowds every other), and wrongly in 3 of the 11 that didn't. It was off by 78 K (16%; +58 K) in 18 lowest reported temperatures of growth, against 47 K for guessing, and by 267 K (50%; +255 K) in 8 of decomposition, or 126 K (24%; +37 K) with graphite, against 86 K. Temperatures outside 50 to 650 °C count as those ends, and without graphite 9 of the 15 precursors didn't decompose below 650 °C. Most of the processes that grew the metal burn the ligands of Ru, Rh or Ir, and none confirms the model's growth from a chloride, or of a silicide or an aluminide.", "The model also missed our pass mark on published processes for Co, Cu, Ni, Pt, W and four nitrides, with no silicide or aluminide among them. They were listed beforehand, but the model was then changed after runs on closely related cycles, and a few weren't calculated. In rev-vdW-DF2 it grew the metal in 13 of 15 that did (7 if every adsorbate crowds every other, and 4 in RPBE), though two of those were only a Cu precursor's own decomposition. The count stayed at 13 until more of nitrogen's steps were added, which made it 14, but that came after these results had been seen, so the gain is no test. It grew the metal in just 2 of 12 more that had been set aside as poorer tests. It grew a conducting nitride in 2 of 10 that did, and only from 450 °C. Of 28 that gave an oxide, another nitride or nothing, it wrongly grew the conductor in 11 (4 with that crowding), and nothing in 14. With O₂ or O₃ as the only co-reactant, all 12 processes of Co, Cu, Ni and W really gave oxides, but it gave the metal in 7. It was off by a mean 122 K (23% of the absolute temperature; +89 K with its sign) in 11 lowest reported temperatures of growth, most of all on the nitrides, against 79 K for guessing their median. In 11 temperatures of decomposition, many only bounds and none on Cu or Ni, it was off by 264 K (51%; +264 K), or 135 K (26%; +84 K) with graphite, against 66 K. Those figures count as 650 °C the 2 that didn't grow below that, and the 7 that didn't decompose (1 with graphite).", "Against the tabulated enthalpies of 26 whole reactions of 12 precursors (halides, carbonyls and RuO₄), for each molecule of precursor, the mean absolute error was 1.57 eV (47% of the mean size) in rev-vdW-DF2, 1.59 (47%) in r²SCAN+rVV10, 1.94 (57%) in optB88-vdW and 1.76 (52%) in RPBE. Every one was too far uphill in every method, so the methods' spread doesn't show this error. VASP repeated three of them in all but RPBE, and was a further 0.05 to 0.36 eV uphill (2% to 13% of the error). In rev-vdW-DF2, 93 differences between them of over 0.3 eV (5.1 on average) were 15% off, and 95% had the right sign. So rev-vdW-DF2 missed our pass mark (0.5 eV and 15%). For 3 that burn two precursors' ligands, the mean absolute error was 5.53 eV (8.9% of the mean size) in rev-vdW-DF2, 4.46 (7.1%) in r²SCAN+rVV10, 5.67 (9.1%) in optB88-vdW and 4.88 (7.8%) in RPBE. So rev-vdW-DF2 missed our pass mark (the same).", "Against 15 barriers of small molecules on Ru, Rh, Ir and NiAl, derived from measurements (three are those of functionals that match molecular beams, one of them RPBE), the mean absolute error was 0.41 eV (46% of the mean size) in rev-vdW-DF2, 0.50 (55%) in r²SCAN+rVV10, 0.35 (39%) in optB88-vdW and 0.16 (18%) in RPBE. On average rev-vdW-DF2 put the 7 from the gas 0.56 eV (77%) too low, the 5 splittings on the surface 0.29 eV (31%) too low and the 3 recombinations 0.28 eV (22%) too high. In rev-vdW-DF2, 29 differences between them of over 0.2 eV (0.87 on average) were 58% off, and 86% had the right sign. So rev-vdW-DF2 missed our pass mark (0.2 eV and 25%, with differences under 50% off and 85% right in sign). RPBE met it. Trends between faces are barely tested. No measured case had a halogen, a precursor or a large ligand, or was on Mo or a silicide.", "Against 9 binding energies of H, O and small molecules on Ru, Rh and Ir, derived from measurements, the mean absolute error was 0.33 eV (29% of the mean size) in rev-vdW-DF2, 0.49 (43%) in r²SCAN+rVV10, 0.33 (29%) in optB88-vdW and 0.29 (25%) in RPBE. In rev-vdW-DF2, all of them were too strong. RPBE's error is mostly that of NH₃ and two alkanes, which it binds too weakly or not at all. In rev-vdW-DF2, 7 differences between them of over 0.2 eV (0.61 on average) were 25% off, and 100% had the right sign. So rev-vdW-DF2 missed our pass mark (0.2 eV and 25%, with differences under 50% off and 85% right in sign). Trends between faces are barely tested. No measured case had a halogen, a precursor or a large ligand, or was on Mo or a compound."], "this_network": {"fragments": 89, "steps": {"with a saddle": 131, "with no saddle on their lowest proposed path": 2, "with an estimated top": 1, "dropped, since a fragment of theirs falls apart by itself": 1}, "layers": 17}, "how_steps_are_given": "Each functional's list is the reaction energy and the barrier (electronic, in eV), and log10 of the rate constant per second at 200, 300 and 400 °C. All are for the bare face, and count from reactants that lie apart, so crowding changes them. A rate is the constant times each reactant's coverage, and a landing's is for one site at its dose's pressure. The bonds and the prefactor are rev-vdW-DF2's, and the prefactor goes with the electronic barrier at 300 °C. The lists of fastest steps rank only scissions, chosen transfers and desorption, and not additions or most other reverse steps, which may be faster.", "cycle": {"simulation": "rev-vdW-DF2's at 375 °C", "outcome": "growth, with solid C favoured; the co-reactant by itself, from the clean face, goes on depositing its own metal", "its last cycle's balance for each Ni atom, to two figures, without traces but with side reactions, which an endless supply of gas can make huge": "Ni(iPr-amd)2(g) + 66 [Al(CH3)2Cl]2(g) + 100000 Al(CH3)2Cl(g) + 1.6 H2(g) → 0.45 Ni2Al3(s) + 0.02 Ni3Al4(s) + 0.031 NiAl3(s) + 0.23 Al(iPr-amd)(CH3)2(g) + 1.7 Al(iPr-amd)Cl2(g) + 52000 Al(CH3)3(g) + 4.1 AlH(CH3)2(g) + 52000 Al(CH3)Cl2(g) + 2.6 AlCl3(g) + 4.8 AlCl(g) + 0.058 CH3CH(CH3)NCHCH3(g) + 0.12 CH3CCH(g) + 0.1 C2H2(g) + 0.064 HCN(g) + 20 CH3(g)", "route": "One closed route along that cycle's net flows, for one unit of Ni2Al3. Others run beside it, so its net reaction needn't be the balance. On balance this route takes up no H2.", "net": {"reaction": "2 Ni(iPr-amd)2(g) + 4 [Al(CH3)2Cl]2(g) → Ni2Al3(s) + 4 Al(iPr-amd)Cl2(g) + Al(CH3)3(g) + 13 CH3(g)", "electronic energy, and free energy at 200, 300 and 400 °C with each gas at 1 bar, in eV": {"rev-vdW-DF2": [16.93, 7.25, 5.51, 3.8], "r²SCAN+rVV10": [14.86, 5.17, 3.44, 1.72], "optB88-vdW": [17.05, 7.37, 5.63, 3.92], "RPBE": [14.44, 4.76, 3.02, 1.3]}, "agreement": "The functionals agree on the sign at 300 °C, where they differ by up to 2.61 eV, or 59% of its mean size.", "by_other_methods": {"about": "Enthalpy at 298 K, partly from measurement. The gases and the solid's free atoms are in each method, in Gaussians, with rev-vdW-DF2's vibrations. The atoms condense by their elements' measured enthalpies of sublimation (CRC Handbook, 2000), and a compound forms from its elements in rev-vdW-DF2. It has no spin–orbit coupling, whose lowering of a heavy atom would put deposition further downhill. No rate or simulation uses it. Against the tabulated enthalpies of 12 reductions of gaseous halides and oxides by H₂, the mean absolute error was 0.46 eV (20% of the mean size) in ωB97M-V, 0.55 (23%) in ωB97M(2) and 0.35 (15%) in CCSD(T). So ωB97M-V missed our pass mark (0.5 eV and 15%). On the 26 reactions by which the slabs' methods were checked, the mean absolute error was 0.72 eV (21% of the mean size) in ωB97M-V, 0.85 (25%) in ωB97M(2) and 0.32 (9.4%) in CCSD(T). On the 3 that burn ligands, the mean absolute error was 1.68 eV (2.7% of the mean size) in ωB97M-V, 1.68 (2.7%) in ωB97M(2) and 0.32 (2.1%) in CCSD(T) (on the 1 that gave a value). No scored case had Rh or Ir. The double hybrid ωB97M(2) can break down on Ni and Co complexes: it gives 4.0 eV for Ni(CO)4 → Ni + 4 CO, over twice CCSD(T)'s 1.9. No scored case had Co.", "enthalpy_at_25_°C_eV": {"ωB97M-V": 16.16, "ωB97M(2)": 16.63}}}, "doses": [{"dose": "Ni(iPr-amd)2", "sum": "2 Ni(iPr-amd)2(g) + 20/3 Al* → 2/3 Ni3Al4(s) + 4 Al(iPr-amd)*", "steps": [{"step": "Ni(iPr-amd)2(g) → Ni(iPr-amd)2*", "times": "2", "rev-vdW-DF2": [-5.19, 0.0, 3.6, 3.6, 3.6], "r²SCAN+rVV10": [-5.25, 0.0, 3.6, 3.6, 3.6], "optB88-vdW": [-5.4, 0.0, 3.6, 3.6, 3.6], "RPBE": [-2.07, 0.0, 3.6, 3.6, 3.6]}, {"step": "Ni(iPr-amd)2* → Ni(iPr-amd)* + iPr-amd*", "times": "2", "rev-vdW-DF2": [-1.27, 0.58, 7.4, 8.5, 9.3], "r²SCAN+rVV10": [-1.32, 0.67, 6.5, 7.7, 8.6], "optB88-vdW": [-1.24, 0.56, 7.6, 8.7, 9.4], "RPBE": [-1.87, 0.47, 8.6, 9.5, 10.1], "bonds_at_the_saddle": "Ni–N 2.77 Å", "log10_prefactor": 13.6}, {"step": "Ni(iPr-amd)* → Ni* + iPr-amd*", "times": "2", "rev-vdW-DF2": [-0.15, 2.2, 4.1, 5.4], "r²SCAN+rVV10": [-0.02, 1.27, -0.2, 2.1, 3.8], "optB88-vdW": [-0.18, 1.01, 2.6, 4.4, 5.7], "RPBE": [-0.37, 0.9, 3.8, 5.4, 6.5], "bonds_at_the_saddle": "Ni–N 4.30 Å", "log10_prefactor": 13.3}, {"step": "Ni* → Ni(s)", "times": "2", "reaction_energy_eV": {"rev-vdW-DF2": 0.06, "r²SCAN+rVV10": -0.2, "optB88-vdW": 0.13, "RPBE": 0.2}}, {"step": "Al* + iPr-amd* → Al(iPr-amd)*", "times": "4", "note": "Its top is the highest of several saddles.", "rev-vdW-DF2": [0.63, 1.46, -2.8, -0.1, 1.8], "r²SCAN+rVV10": [0.72, 1.67, -5.0, -1.9, 0.2], "optB88-vdW": [0.61, 1.49, -3.1, -0.3, 1.6], "RPBE": [1.14, 1.75, -5.8, -2.6, -0.3], "bonds_at_the_saddle": "Al–N 2.50 Å", "log10_prefactor": 12.8}, {"step": "1/3 Ni(s) + Al* → 1/3 NiAl3(s)", "times": "6", "reaction_energy_eV": {"rev-vdW-DF2": -0.47, "r²SCAN+rVV10": -0.54, "optB88-vdW": -0.41, "RPBE": -0.43}}, {"step": "3/5 NiAl3(s) → 1/5 Ni3Al4(s) + Al*", "times": "10/3", "reaction_energy_eV": {"rev-vdW-DF2": 0.03, "r²SCAN+rVV10": 0.07, "optB88-vdW": -0.04, "RPBE": 0.0}}]}, {"dose": "Al(CH3)2Cl", "sum": "2/3 Ni3Al4(s) + 4 Al(iPr-amd)* + 4 [Al(CH3)2Cl]2(g) → Ni2Al3(s) + 4 Al(iPr-amd)Cl2(g) + Al(CH3)3(g) + 20/3 Al* + 13 CH3(g)", "steps": [{"step": "[Al(CH3)2Cl]2(g) → 2 Al(CH3)2Cl*", "times": "4", "rev-vdW-DF2": [-2.13, 0.0, 4.4, 2.6, 1.0], "r²SCAN+rVV10": [-2.23, 0.0, 4.7, 3.8, 2.2], "optB88-vdW": [-2.18, 0.0, 4.5, 3.0, 1.4], "RPBE": [-0.93, 0.0, 1.1, -0.5, -1.6]}, {"step": "Al(CH3)2Cl* → Al(CH3)2* + Cl*", "rev-vdW-DF2": [-0.07, 0.26, 10.1, 10.5, 10.9], "r²SCAN+rVV10": [-0.16, 0.26, 10.1, 10.5, 10.9], "optB88-vdW": [-0.02, 0.28, 9.8, 10.3, 10.7], "RPBE": [-0.14, 0.25, 10.1, 10.6, 10.9], "bonds_at_the_saddle": "Al–Cl 3.00 Å", "log10_prefactor": 12.8}, {"step": "Al(CH3)2Cl* → Al(CH3)Cl* + CH3*", "times": "7", "rev-vdW-DF2": [-0.25, 10.4, 10.8, 11.1], "r²SCAN+rVV10": [-0.2, 0.25, 10.3, 10.7, 11.0], "optB88-vdW": [-0.27, 10.5, 10.9, 11.2], "RPBE": [-0.36, 0.26, 10.1, 10.6, 10.9], "bonds_at_the_saddle": "Al–C 2.73 Å", "log10_prefactor": 12.9}, {"step": "Al(CH3)Cl* → Al(CH3)* + Cl*", "times": "7", "rev-vdW-DF2": [-0.47, 0.03, 12.2, 12.3, 12.3], "r²SCAN+rVV10": [-0.56, 0.0, 12.6, 12.6, 12.6], "optB88-vdW": [-0.46, 0.04, 12.1, 12.1, 12.2], "RPBE": [-0.53, 0.02, 12.2, 12.3, 12.3], "bonds_at_the_saddle": "Al–Cl 2.71 Å", "log10_prefactor": 12.5}, {"step": "Al(iPr-amd)* + Cl* → Al(iPr-amd)Cl*", "times": "4", "rev-vdW-DF2": [-0.22, 4.7, 6.3, 7.4], "r²SCAN+rVV10": [-0.33, 0.76, 5.0, 6.5, 7.6], "optB88-vdW": [-0.26, 0.83, 4.3, 5.9, 7.1], "RPBE": [-0.18, 0.42, 8.6, 9.5, 10.2], "bonds_at_the_saddle": "Al–Cl 3.07 Å", "log10_prefactor": 13.2}, {"step": "Al(iPr-amd)Cl* + Cl* → Al(iPr-amd)Cl2*", "times": "4", "note": "Its lowest proposed path had no saddle. Any further barrier is the height of a pose on that path over the lowest one.", "rev-vdW-DF2": [0.89, 0.89, 3.0, 4.8, 6.0], "r²SCAN+rVV10": [0.9, 0.9, 3.0, 4.7, 6.0], "optB88-vdW": [0.86, 0.86, 3.3, 5.0, 6.2], "RPBE": [1.0, 1.0, 1.9, 3.8, 5.2], "log10_prefactor": 12.6}, {"step": "Al(iPr-amd)Cl2* → Al(iPr-amd)Cl2(g)", "times": "4", "rev-vdW-DF2": [1.73, 1.73, 2.9, 6.0, 8.2], "r²SCAN+rVV10": [1.82, 1.82, 1.9, 5.2, 7.5], "optB88-vdW": [1.9, 1.9, 1.0, 4.5, 6.9], "RPBE": [-0.53, 0.0, 13.0, 13.1, 13.1], "log10_prefactor": 21.2}, {"step": "Al(CH3)* → Al* + CH3*", "times": "7", "rev-vdW-DF2": [-0.22, 0.72, 4.6, 5.9, 6.8], "r²SCAN+rVV10": [-0.18, 0.81, 3.6, 5.1, 6.1], "optB88-vdW": [-0.22, 0.76, 4.2, 5.5, 6.5], "RPBE": [-0.11, 0.93, 2.4, 4.0, 5.2], "bonds_at_the_saddle": "Al–C 2.46 Å", "log10_prefactor": 12.2}, {"step": "Al(CH3)2* + CH3* → Al(CH3)3*", "rev-vdW-DF2": [0.58, 0.58, 6.3, 7.4, 8.2], "r²SCAN+rVV10": [0.64, 0.66, 5.4, 6.6, 7.5], "optB88-vdW": [0.58, 0.58, 6.4, 7.5, 8.2], "RPBE": [0.65, 0.65, 5.6, 6.8, 7.6], "bonds_at_the_saddle": "Al–C 2.43 Å", "log10_prefactor": 12.5}, {"step": "Al(CH3)3* → Al(CH3)3(g)", "rev-vdW-DF2": [1.17, 1.17, 5.8, 7.8, 9.2], "r²SCAN+rVV10": [1.32, 1.32, 4.2, 6.5, 8.1], "optB88-vdW": [1.18, 1.18, 5.7, 7.8, 9.2], "RPBE": [0.38, 0.38, 13.0, 13.1, 13.1], "log10_prefactor": 18.1}, {"step": "2 Ni3Al4(s) + Al* → 3 Ni2Al3(s)", "times": "1/3", "reaction_energy_eV": {"rev-vdW-DF2": -0.41, "r²SCAN+rVV10": -0.43, "optB88-vdW": -0.48, "RPBE": -0.31}}, {"step": "CH3* → CH3(g)", "times": "13", "rev-vdW-DF2": [2.63, 2.63, -11.2, -6.5, -3.3], "r²SCAN+rVV10": [2.53, 2.53, -10.2, -5.7, -2.6], "optB88-vdW": [2.64, 2.64, -11.3, -6.7, -3.4], "RPBE": [2.27, 2.27, -7.3, -3.3, -0.6], "log10_prefactor": 16.6}]}]}, "competing_reactions": {"fastest_steps_of_each_reactant_and_ligand": {"Ni(iPr-amd)2*": [{"step": "Ni(iPr-amd)2* → Ni(iPr-amd)* + iPr-amd*", "values": "as above"}, {"step": "Ni(iPr-amd)2* → Ni(CH3CH(CH3)NC(CH3)NC(CH3)CH3)(iPr-amd)* + H*", "rev-vdW-DF2": [-0.07, 1.53, -1.4, 1.2, 3.0], "r²SCAN+rVV10": [-0.11, 1.63, -2.5, 0.3, 2.2], "optB88-vdW": [-0.14, 1.53, -1.4, 1.1, 3.0], "RPBE": [-0.1, 1.53, -1.4, 1.2, 3.0], "bonds_at_the_saddle": "C–H 1.99 Å", "log10_prefactor": 14.6}, {"step": "Ni(iPr-amd)2* + H* → Ni(iPr-amd)* + HiPr-amd*", "rev-vdW-DF2": [-0.66, 1.76, -4.6, -1.4, 0.8], "r²SCAN+rVV10": [-0.71, 1.87, -5.8, -2.4, 0.0], "optB88-vdW": [-0.56, 1.85, -5.6, -2.2, 0.2], "RPBE": [-0.92, 1.63, -3.2, -0.2, 1.8], "bonds_at_the_saddle": "Ni–N 2.94 Å, N–H 1.52 Å", "log10_prefactor": 14.1}, {"step": "Ni(iPr-amd)2* → Ni(iPr-amd)2(g)", "rev-vdW-DF2": [5.19, 5.19, -32.3, -22.7, -16.0], "r²SCAN+rVV10": [5.25, 5.25, -32.9, -23.2, -16.4], "optB88-vdW": [5.4, 5.4, -34.5, -24.5, -17.6], "RPBE": [2.07, 2.07, 0.9, 4.7, 7.3], "log10_prefactor": 22.9}], "Al(CH3)2Cl*": [{"step": "Al(CH3)2Cl* → Al(CH3)Cl* + CH3*", "values": "as above"}, {"step": "Al(CH3)2Cl* → Al(CH3)2* + Cl*", "values": "as above"}, {"step": "Al(CH3)2Cl* → Al(CH3)2Cl(g)", "rev-vdW-DF2": [1.71, 1.71, 0.4, 3.4, 5.5], "r²SCAN+rVV10": [1.84, 1.84, -1.0, 2.3, 4.5], "optB88-vdW": [1.76, 1.76, -0.1, 3.0, 5.1], "RPBE": [0.93, 0.93, 8.6, 10.2, 11.3], "log10_prefactor": 18.4}], "H2*": [{"step": "H2* → H2(g)", "rev-vdW-DF2": [0.05, 0.05, 11.5, 11.4, 11.3], "r²SCAN+rVV10": [0.05, 0.05, 11.5, 11.4, 11.3], "optB88-vdW": [0.06, 0.06, 11.3, 11.3, 11.2], "RPBE": [-0.01, 0.0, 12.1, 11.9, 11.8], "log10_prefactor": 11.8}, {"step": "H2* → 2 H*", "rev-vdW-DF2": [-0.8, 0.24, 8.2, 8.4, 8.6], "r²SCAN+rVV10": [-0.92, 0.27, 7.9, 8.2, 8.4], "optB88-vdW": [-0.87, 0.26, 8.0, 8.3, 8.5], "RPBE": [-0.73, 0.32, 7.3, 7.7, 8.0], "bonds_at_the_saddle": "H–H 0.92 Å", "log10_prefactor": 10.6}], "iPr-amd*": [{"step": "iPr-amd* → CH3CH(CH3)NCCH3* + CH3CH(CH3)N*", "rev-vdW-DF2": [-0.87, 0.56, 7.3, 8.2, 8.8], "r²SCAN+rVV10": [-0.97, 0.57, 7.2, 8.1, 8.7], "optB88-vdW": [-0.95, 0.48, 8.2, 8.9, 9.4], "RPBE": [-0.47, 0.93, 3.4, 5.0, 6.1], "bonds_at_the_saddle": "C–N 2.02 Å", "log10_prefactor": 13.1}, {"step": "iPr-amd* → CH3CH(CH3)NC(CH3)NC(CH3)CH3* + H*", "rev-vdW-DF2": [-0.14, 1.07, 2.4, 4.0, 5.1], "r²SCAN+rVV10": [-0.11, 1.09, 2.1, 3.8, 4.9], "optB88-vdW": [-0.19, 1.06, 2.5, 4.1, 5.2], "RPBE": [0.08, 1.61, -3.4, -0.8, 1.1], "bonds_at_the_saddle": "C–H 1.65 Å", "log10_prefactor": 13.4}], "CH3*": [{"step": "CH3* → CH2* + H*", "rev-vdW-DF2": [-0.02, 1.44, -1.7, 0.7, 2.4], "r²SCAN+rVV10": [0.0, 1.56, -2.9, -0.3, 1.5], "optB88-vdW": [-0.07, 1.49, -2.2, 0.3, 2.1], "RPBE": [0.02, 1.5, -2.4, 0.2, 1.9], "bonds_at_the_saddle": "C–H 1.63 Å", "log10_prefactor": 13.4}, {"step": "CH3* → CH3(g)", "values": "as above"}]}, "the_precursor_alone": {"about": "One dose and purge of the precursor on the clean face at 400 °C, in rev-vdW-DF2's simulation.", "gases_given_off_less_taken_up_per_nm2": {"H2(g)": 7.9, "CH3CH(CH3)NCHCH3(g)": 3.3, "Ni(iPr-amd)2(g)": -2.1, "CH3CCH(g)": 1.1, "C2H2(g)": 0.5, "CH3CH(CH3)NC(CH3)NC(CH3)CH3(g)": 0.012}, "left_on_each_nm2": {"N*": 4.2, "CH2CC*": 2.9, "Al(iPr-amd)*": 0.49, "CH*": 0.078, "C2*": 0.066, "C*": 0.051}, "one_of_its_routes": "Ni2Al3(s) + Ni(iPr-amd)2(g) → 3 NiAl(s) + 2 CH3CH(CH3)NCHCH3(g) + 2 CH3CCH(g) + 2 H2(g) + 2 N*", "steps": [{"step": "Ni(iPr-amd)2(g) → Ni(iPr-amd)2*", "values": "as above"}, {"step": "Ni(iPr-amd)2* → Ni(iPr-amd)* + iPr-amd*", "values": "as above"}, {"step": "Ni(iPr-amd)* → Ni* + iPr-amd*", "values": "as above"}, {"step": "iPr-amd* → CH3CH(CH3)NCCH3* + CH3CH(CH3)N*", "times": "2", "values": "as above"}, {"step": "CH3CH(CH3)N* → CH3C(CH3)N* + H*", "times": "2", "rev-vdW-DF2": [0.11, 0.64, 7.5, 8.4, 9.1], "r²SCAN+rVV10": [0.1, 0.74, 6.4, 7.6, 8.4], "optB88-vdW": [0.08, 0.63, 7.6, 8.6, 9.2], "RPBE": [0.19, 0.56, 8.3, 9.1, 9.7], "bonds_at_the_saddle": "C–H 1.60 Å", "log10_prefactor": 14.1}, {"step": "CH3C(CH3)N* → CH3CCH3* + N*", "times": "2", "rev-vdW-DF2": [-0.82, 0.85, 5.6, 7.1, 8.1], "r²SCAN+rVV10": [-0.92, 0.75, 6.6, 7.9, 8.9], "optB88-vdW": [-0.91, 0.75, 6.5, 7.9, 8.8], "RPBE": [-0.93, 0.75, 6.6, 7.9, 8.9], "bonds_at_the_saddle": "C–N 2.47 Å", "log10_prefactor": 14.5}, {"step": "CH3CCH3* → CH3CCH2* + H*", "times": "2", "rev-vdW-DF2": [0.09, 1.07, 3.1, 4.9, 6.1], "r²SCAN+rVV10": [-0.04, 1.1, 2.8, 4.6, 5.9], "optB88-vdW": [0.06, 1.06, 3.2, 5.0, 6.2], "RPBE": [0.32, 1.17, 2.1, 4.0, 5.4], "bonds_at_the_saddle": "C–H 1.75 Å", "log10_prefactor": 14.3}, {"step": "CH3CCH2* → CH3CCH* + H*", "times": "2", "rev-vdW-DF2": [-0.38, 0.55, 8.3, 9.1, 9.8], "r²SCAN+rVV10": [-0.32, 0.6, 7.8, 8.8, 9.5], "optB88-vdW": [-0.46, 0.53, 8.5, 9.3, 9.9], "RPBE": [-0.36, 0.57, 8.1, 9.0, 9.7], "bonds_at_the_saddle": "C–H 1.75 Å", "log10_prefactor": 14.0}, {"step": "CH3CH(CH3)NCCH3* + H* → CH3CH(CH3)NCHCH3*", "times": "2", "rev-vdW-DF2": [-0.04, 0.47, 8.5, 9.4, 10.0], "r²SCAN+rVV10": [0.04, 0.56, 7.6, 8.6, 9.4], "optB88-vdW": [0.01, 0.51, 8.0, 9.0, 9.7], "RPBE": [-0.26, 0.21, 11.3, 11.7, 12.0], "bonds_at_the_saddle": "C–H 1.56 Å", "log10_prefactor": 13.5}, {"step": "CH3CH(CH3)NCHCH3* → CH3CH(CH3)NCHCH3(g)", "times": "2", "rev-vdW-DF2": [2.25, 2.25, -4.5, -0.5, 2.3], "r²SCAN+rVV10": [2.36, 2.36, -5.7, -1.4, 1.5], "optB88-vdW": [2.36, 2.36, -5.7, -1.5, 1.5], "RPBE": [1.06, 1.06, 8.1, 10.0, 11.2], "log10_prefactor": 19.3}, {"step": "CH3CCH* → CH3CCH(g)", "times": "2", "rev-vdW-DF2": [2.66, 2.66, -10.2, -5.4, -2.0], "r²SCAN+rVV10": [2.8, 2.8, -11.7, -6.6, -3.0], "optB88-vdW": [2.72, 2.72, -10.8, -5.9, -2.4], "RPBE": [1.87, 1.87, -1.8, 1.6, 3.9], "log10_prefactor": 18.0}, {"step": "2 H* → H2*", "times": "2", "rev-vdW-DF2": [0.8, 2.4, 4.2, 5.6], "r²SCAN+rVV10": [0.92, 1.19, 0.9, 3.0, 4.5], "optB88-vdW": [0.87, 1.13, 1.5, 3.5, 5.0], "RPBE": [0.73, 2.3, 4.2, 5.6], "bonds_at_the_saddle": "H–H 0.92 Å", "log10_prefactor": 13.4}, {"step": "H2* → H2(g)", "times": "2", "values": "as above"}, {"step": "Ni* → Ni(s)", "values": "as above"}, {"step": "Ni2Al3(s) → 2 NiAl(s) + Al*", "reaction_energy_eV": {"rev-vdW-DF2": 0.41, "r²SCAN+rVV10": 0.47, "optB88-vdW": 0.44, "RPBE": 0.33}}, {"step": "1/3 Ni(s) + Al* → 1/3 NiAl3(s)", "times": "3", "values": "as above"}, {"step": "1/2 NiAl3(s) → 1/2 NiAl(s) + Al*", "times": "2", "reaction_energy_eV": {"rev-vdW-DF2": 0.09, "r²SCAN+rVV10": 0.14, "optB88-vdW": 0.04, "RPBE": 0.05}}]}, "by_thermodynamics": {"about": "Each reactant's most favourable overall reaction by itself or with the film, whatever its rate, among the calculated solids and this network's gases, by rev-vdW-DF2's free energy at 300 °C.", "Ni(iPr-amd)2": {"reaction": "5 Ni2Al3(s) + Ni(iPr-amd)2(g) → 11 NiAl(s) + 4 AlN(s) + 15/2 C(s) + 17/2 CH4(g)", "electronic energy, and free energy at 200, 300 and 400 °C with each gas at 1 bar, in eV": {"rev-vdW-DF2": [-15.51, -20.81, -21.74, -22.65], "r²SCAN+rVV10": [-16.55, -21.85, -22.79, -23.7], "optB88-vdW": [-15.92, -21.22, -22.16, -23.06], "RPBE": [-14.46, -19.77, -20.7, -21.61]}, "agreement": "The functionals agree on the sign at 300 °C, where they differ by up to 2.09 eV, or 10% of its mean size."}, "Al(CH3)2Cl": {"reaction": "Al(CH3)2Cl(g) → 1/6 Al4C3(s) + 1/3 AlCl3(s) + 3/2 CH4(g)", "electronic energy, and free energy at 200, 300 and 400 °C with each gas at 1 bar, in eV": {"rev-vdW-DF2": [-1.28, -1.12, -1.09, -1.06], "r²SCAN+rVV10": [-1.42, -1.27, -1.24, -1.2], "optB88-vdW": [-1.3, -1.15, -1.12, -1.08], "RPBE": [-0.7, -0.54, -0.51, -0.48]}, "agreement": "The functionals agree on the sign at 300 °C, where they differ by up to 0.73 eV, or 74% of its mean size."}, "H2": "none"}, "decomposition_in_the_gas": {"method": "Single points in Gaussian bases in our DFT code, on PBE0-D3(BJ) structures, for the single steps that a search with the learned potential OrbMol-v2 found likeliest. Saddles have transition-state theory's rates, and bonds that break without one a ceiling, from rejoining at every collision. The rates are for 10 Pa of the vapour in 100 Pa of N2, and are forward ones alone, so less is lost where the products rejoin. Surfaces, chains and routes of several steps aren't counted, and can be far faster. Against 5 measured rates of silanes' and aluminium alkyls' eliminations at high pressure, the rates were off by a mean factor of 18.1 in ωB97M-V, 19.8 in PBE0-D3(BJ) and 86.0 in r²SCAN-D4. As free-energy barriers, in ωB97M-V, 8 differences between them of over 0.2 eV (0.68 on average) were 29% off, and 100% had the right sign. So ωB97M-V missed our pass mark (tenfold, with differences under 50% off and 85% right in sign). No transition metal's rate was checked, nor the slowing at low pressure. These rates aren't in the simulation.", "Ni(iPr-amd)2": {"no_result": "It isn't given here."}, "Al(CH3)2Cl": {"fastest_at_400_°C": "Al(CH3)2Cl → Al(CH3)Cl + CH3", "doubts": ["Some of these results are doubtful; see the notes after them."], "log10 of a ceiling on the calculated channels' forward rate per second at 200, 300 and 400 °C": {"ωB97M-V": [-21.8, -14.8, -9.9], "PBE0-D3(BJ)": [-19.4, -12.7, -8.2], "r²SCAN-D4": [-18.0, -11.5, -7.2], "ωB97M(2)": [-21.3, -14.4, -9.6], "CCSD(T)": [-20.6, -13.8, -9.1]}, "notes_on_the_results": {"doubts": ["The splitting of Al2(CH3)4Cl2 isn't counted as decomposition. In ωB97M-V, 0.942% of the formula units in 10 Pa are single Al(CH3)2Cl at 100 °C, and 100% at 400 °C. The total lacks their reactions with each other, and the oligomers' own channels."]}}, "H2": {"fastest_at_400_°C": "H2 → 2 H", "log10 of a ceiling on the calculated channels' forward rate per second at 200, 300 and 400 °C": {"ωB97M-V": [-39.8, -31.6, -25.8], "PBE0-D3(BJ)": [-38.0, -30.1, -24.5], "r²SCAN-D4": [-39.4, -31.3, -25.6], "ωB97M(2)": [-39.8, -31.6, -25.8], "CCSD(T)": [-40.2, -31.9, -26.1]}}}}, "simulated_growth": {"about": "Simulated every 25 °C. Growth is the metal's atoms a nm² in the last cycle, and counts from 0.15. It's unlimited, as in chemical vapour deposition, if it's over 30 or if a dose of the precursor by itself still deposits over a quarter as much after 200 to 1,900 s of it, on the shared steps, which lack any traps or routes that this cycle's add. That deposit may then still be changing, by tenfold or more. What one reactant deposits otherwise is named at about that share, and etching is a net loss of the metal. Such rates assume an endless supply of gas. Self-limited growth needn't be saturated, since the cycle may clear the residues that stop a reactant by itself. A window is where growth is self-limited, the metal's share of the deposit is within 9 at.% of the film's, the precursor doesn't go on depositing with its residues, and no foreign solid is named. One is named only if it's favoured at the end of every dose (in unlimited growth, of the precursor's), among the elements and the incomplete set of compounds, nearly all binary, that were calculated. The face also has to hold over one atom a nm² of each of its foreign elements, even if only in whole ligands, so a solid may be favoured within a window too. Of several, the one that gains most for each of its atoms is named, though another may be more stable. All four functionals put every checked deposition from a halide, a carbonyl or RuO4 too far uphill, by about half of its enthalpy's mean size, so a lack of growth, or etching, may be false even where they agree.", "doubt": "As the precursor lands, a ligand already lets go of much of its hold on the metal, so its binding includes that, and its first barriers aren't those of the whole molecule. Whether a search finds such a form is partly chance, and can make similar precursors' binding differ by over 2 eV. The precursor's carbon has no sink in the model's main runs, so any that stays shuts the face, and limits the growth by assumption. A lack of deposition by the precursor alone, or a window's upper end, is therefore no sign that it's stable. In the other limit, if its carbon can also become graphite with no barrier, which may be too easy, the precursor alone still stops up to 650 °C in rev-vdW-DF2. Other residues, or fragments that don't reach bare C, can still shut the face, so that is no sign of stability either. In RPBE the equations couldn't be integrated at some temperatures up to 400 °C, which count as giving no growth. Near or below the simulated amounts of N*, DFT's layers rebuild the face or react, so their saturation is unsure, and a real face may go on reacting.", "rev-vdW-DF2": {"outcomes": {"50 to 125 °C": "no growth of Ni2Al3, with solid AlN favoured", "150 to 275 °C": "no growth of Ni2Al3, with solid C favoured", "300 to 350 °C": "no growth of Ni2Al3, with solid C favoured; the co-reactant by itself, from the clean face, goes on depositing its own metal", "375 °C": "growth, with solid C favoured; the co-reactant by itself, from the clean face, goes on depositing its own metal", "400 to 425 °C": "growth, off the film's composition, with solid AlN favoured; the co-reactant by itself, from the clean face, goes on depositing its own metal", "450 to 650 °C": "the cycles deposit an excess of the co-reactant's metal, off the film's composition, with solid AlN favoured; the co-reactant by itself, from the clean face, goes on depositing its own metal"}, "°C": [100, 150, 200, 250, 300, 350, 400], "Ni in a cycle": [0, 0.0055, 0, 0, 0, 0, 0.87], "Al in a cycle": [0, 0.0057, 0, 0, 0, 0, 2.1], "Ni from the precursor alone, with no sink for its carbon": [0, 0, 0, 0, 0.0052, 0.0091, 0.0053], "Ni from the precursor alone, if its residues can form solids, and its carbon graphite, with no barrier": [0, 0, 0, 0, 0.0071, 0.024, 0], "atoms from Al(CH3)2Cl alone, in one dose after a long exposure of the clean face": [0, 0, 0, 0, 0.82, 7.5, 45], "still_changing_in_the_last_cycle": "175 °C", "where_the_film_loses_almost_only_Al,_which_can't_last": "225 °C", "C left in broken ligands by its first dose": [8.8, 13, 9.3, 9.1, 8.9, 9.1, 9.0], "at_350_°C_where_the_cycles_give_no_growth": {"left_on_each_nm2": {"CH*": 3.6, "N*": 3.0, "Al*": 2.8, "Cl*": 2.3}, "most_limiting_step": "CH3* → CH2* + H*, in the dose and purge of Al(CH3)2Cl. Its barrier on the bare face is 1.44 eV. Made ten times faster both ways, it raises the growth a few cycles later from 0.00024 to 1.1, the most of 1 tried that pile up no residue. Over the last 20 of 200 more cycles the mean growth is 0.5 with that haste, and 0.00027 without."}}, "r²SCAN+rVV10": {"outcomes": {"50 to 250 °C": "no growth of Ni2Al3, with solid AlN favoured", "275 °C": "no growth of Ni2Al3, with solid AlN favoured; the co-reactant by itself, from the clean face, goes on depositing its own metal", "300 to 375 °C": "the cycles deposit an excess of the co-reactant's metal, with solid AlN favoured; the co-reactant by itself, from the clean face, goes on depositing its own metal", "400 °C": "the cycles deposit an excess of the co-reactant's metal, with solid C favoured; the co-reactant by itself, from the clean face, goes on depositing its own metal", "425 to 525 °C": "the cycles deposit an excess of the co-reactant's metal, off the film's composition, with solid C favoured; the co-reactant by itself, from the clean face, goes on depositing its own metal", "550 °C": "the cycles deposit an excess of the co-reactant's metal, with solid Al4C3 favoured; the co-reactant by itself, from the clean face, goes on depositing its own metal", "575 to 650 °C": "the cycles deposit an excess of the co-reactant's metal, with solid AlN favoured; the co-reactant by itself, from the clean face, goes on depositing its own metal"}, "°C": [100, 150, 200, 250, 300, 350, 400], "Ni in a cycle": [0.0098, 0, 0.0055, 0, 0, 0, 0], "Al in a cycle": [0, 0, 0.016, 0.039, 1.1, 11, 78], "Ni from the precursor alone, with no sink for its carbon": [0, 0.013, 0, 0, 0, 0, 0], "Ni from the precursor alone, if its residues can form solids, and its carbon graphite, with no barrier": [0, 0.013, 0, 0, 0, 0, 0], "atoms from Al(CH3)2Cl alone, in one dose after a long exposure of the clean face": [0, 0, 0, 0.058, 1.7, 94, 470], "still_changing_in_the_last_cycle": "225 °C", "C left in broken ligands by its first dose": [0.58, 2.0, 8.5, 10, 9.3, 8.3, 7.2], "at_275_°C_where_the_cycles_give_no_growth": {"left_on_each_nm2": {"Al*": 6.2, "Al(CH3)*": 3.8, "N*": 3.4, "CH*": 3.1}, "most_limiting_step": "The face is still slowly filling with C, of which the doses remove less than they bring."}}, "optB88-vdW": {"outcomes": {"50 to 150 °C": "no growth of Ni2Al3, with solid AlN favoured", "175 to 275 °C": "no growth of Ni2Al3, with solid C favoured", "300 to 350 °C": "no growth of Ni2Al3, with solid C favoured; the co-reactant by itself, from the clean face, goes on depositing its own metal", "375 °C": "growth, with solid C favoured; the co-reactant by itself, from the clean face, goes on depositing its own metal", "400 to 425 °C": "growth, with solid AlN favoured; the co-reactant by itself, from the clean face, goes on depositing its own metal", "450 °C": "growth, off the film's composition, with solid AlN favoured; the co-reactant by itself, from the clean face, goes on depositing its own metal", "475 to 650 °C": "the cycles deposit an excess of the co-reactant's metal, off the film's composition, with solid AlN favoured; the co-reactant by itself, from the clean face, goes on depositing its own metal"}, "°C": [100, 150, 200, 250, 300, 350, 400], "Ni in a cycle": [0, 0, 0, 0, 0, 0, 0.89], "Al in a cycle": [0, 0, 0.015, 0, 0, 0, 1.4], "Ni from the precursor alone, with no sink for its carbon": [0, 0, 0, 0, 0, 0.0093, 0.011], "Ni from the precursor alone, if its residues can form solids, and its carbon graphite, with no barrier": [0, 0, 0, 0, 0.0083, 0.0089, 0], "atoms from Al(CH3)2Cl alone, in one dose after a long exposure of the clean face": [0, 0, 0, 0, 0.51, 5.5, 35], "still_changing_in_the_last_cycle": "175 to 200 and 450 °C", "C left in broken ligands by its first dose": [12, 10, 9.2, 9.3, 9.0, 9.0, 9.1], "at_350_°C_where_the_cycles_give_no_growth": {"left_on_each_nm2": {"N*": 4.3, "CH*": 3.0, "Al*": 3.0, "Cl*": 2.4}, "most_limiting_step": "CH3* → CH2* + H*, in the dose and purge of Al(CH3)2Cl. Its barrier on the bare face is 1.49 eV. Made ten times faster both ways, it raises the growth a few cycles later from 6.1e-05 to 1.2, the most of 1 tried that pile up no residue. Over the last 20 of 200 more cycles the mean growth is 0.79 with that haste, and 0.00014 without."}}, "RPBE": {"outcomes": {"50 to 225 °C": "no growth of Ni2Al3, with solid AlN favoured", "250 to 300 °C": "no growth of Ni2Al3, with solid AlN favoured; the co-reactant by itself, from the clean face, goes on depositing its own metal", "325 to 350 °C": "the cycles deposit an excess of the co-reactant's metal, with solid AlN favoured; the co-reactant by itself, from the clean face, goes on depositing its own metal", "375 °C": "the equations couldn't be integrated", "400 to 650 °C": "the cycles deposit an excess of the co-reactant's metal, with solid C favoured; the co-reactant by itself, from the clean face, goes on depositing its own metal"}, "°C": [100, 150, 200, 250, 300, 350, 400], "Ni in a cycle": [0, 0, 0, 0, 0, 0, 0], "Al in a cycle": [0, -0.012, 0, 0, 0.62, 19, 82], "Ni from the precursor alone, with no sink for its carbon": [0, 0, 0, 0, 0, 0, 0], "Ni from the precursor alone, if its residues can form solids, and its carbon graphite, with no barrier": [0, 0, 0, 0, 0, 0, 0], "atoms from Al(CH3)2Cl alone, in one dose after a long exposure of the clean face": [0, 0, 0, 0.27, 2.2, 47, 230], "still_changing_in_the_last_cycle": "200 and 275 to 325 °C", "C left in broken ligands by its first dose": [6.5, 6.1, 5.3, 4.6, 3.0, 1.7, 1.2], "at_300_°C_where_the_cycles_give_no_growth": {"left_on_each_nm2": {"Al*": 11, "N*": 3.2, "CH*": 2.0, "Al(CH3)*": 0.84}}}, "rev-vdW-DF2, if every adsorbate crowds every other": {"50 to 650 °C": "no growth of Ni2Al3, with solid AlN favoured"}, "rev-vdW-DF2, if a metal atom can join or leave the film with one halogen, as at a kink": {"50 to 125 °C": "no growth of Ni2Al3, with solid AlN favoured", "150 to 275 °C": "no growth of Ni2Al3, with solid C favoured", "300 to 350 °C": "no growth of Ni2Al3, with solid C favoured; the co-reactant by itself, from the clean face, goes on depositing its own metal", "375 °C": "growth, with solid C favoured; the co-reactant by itself, from the clean face, goes on depositing its own metal", "400 to 425 °C": "growth, off the film's composition, with solid AlN favoured; the co-reactant by itself, from the clean face, goes on depositing its own metal", "450 to 650 °C": "the cycles deposit an excess of the co-reactant's metal, off the film's composition, with solid AlN favoured; the co-reactant by itself, from the clean face, goes on depositing its own metal"}}, "one_simulated_cycle": {"about": "Cycle 100 of rev-vdW-DF2's simulation at 375 °C, on each nm². Only the largest amounts are given.", "doses": [{"dose": "Ni(iPr-amd)2", "gases_given_off_less_taken_up": {"Ni(iPr-amd)2(g)": -0.93, "Al(iPr-amd)Cl2(g)": 0.74, "H2(g)": 0.15, "CH3CH(CH3)NCHCH3(g)": 0.054, "Al(iPr-amd)(CH3)2(g)": 0.024, "CH3CCH(g)": 0.019}, "left_after_its_purge": {"N*": 6.5, "CH*": 1.4, "Al(iPr-amd)*": 0.97, "Al*": 0.71, "C*": 0.62}, "change_in_solids": {"Ni3Al4(s)": 0.32, "NiAl3(s)": -0.17, "NiAl(s)": 0.15}}, {"dose": "Al(CH3)2Cl", "gases_given_off_less_taken_up": {"Al(CH3)2Cl(g)": -95000, "Al(CH3)3(g)": 48000, "Al(CH3)Cl2(g)": 48000, "[Al(CH3)2Cl]2(g)": -61, "CH3(g)": 18, "AlCl(g)": 4.4, "AlH(CH3)2(g)": 3.8}, "left_after_its_purge": {"N*": 6.5, "Al*": 4.0, "C*": 3.8, "Cl*": 1.9, "CH*": 0.58, "Al(CH3)*": 0.12}, "change_in_solids": {"Ni2Al3(s)": 0.39, "Ni3Al4(s)": -0.31, "NiAl3(s)": 0.3, "NiAl(s)": -0.15, "Al(s)": 0.025}}, {"dose": "H2", "gases_given_off_less_taken_up": {"H2(g)": -3.8, "Al(CH3)3(g)": 0.47, "Al(CH3)2Cl(g)": 0.32, "C2H2(g)": 0.076, "AlCl(g)": 0.067, "HCN(g)": 0.058, "CH3CCH(g)": 0.034}, "left_after_its_purge": {"N*": 6.5, "Al*": 3.3, "Cl*": 1.5, "CH*": 1.4, "C*": 0.52, "Al(CH3)*": 0.099}, "change_in_solids": {"NiAl3(s)": -0.1, "Ni2Al3(s)": 0.037}}]}, "simulated_window_up_to_400_°C": {"rev-vdW-DF2": "none", "r²SCAN+rVV10": "none", "optB88-vdW": "none", "RPBE": "none", "agreement": "No functional has one.", "rev-vdW-DF2, if every adsorbate crowds every other": "none", "rev-vdW-DF2, if a metal atom can join or leave the film with one halogen, as at a kink": "none"}}